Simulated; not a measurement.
{"formula": "CsKMnF4", "space_group": "I4mm", "property": "magnetic ground state among collinear orders", "method": {"name": "r²SCAN+U (U = 1.7 eV on Mn)", "program": "dft", "known_error": "On oxides and halides with a U in our tests, it told rightly whether a magnet has a net moment or is an antiferromagnet in 158 of 184, missed measured ordered moments by 0.3 μB on average, and gave an order to 10 of 11 that really have none. Its competing phases and elements may have used any of our builds. Put on one zero, their energies agreed within 0.13 meV per atom in nine of ten, but about one magnetic run in fifty ended in another state."}, "notes": ["The moments are spins alone, and a site's is that within a sphere whose radius is about 0.4 of its atom's shortest bond.", "A label such as F2 counts that element's sites, in the structure's order.", "In our tests on five chlorides and bromides, the gap in r²SCAN with a U was up to 1.5 eV too narrow. We have tested no fluoride, whose gap may be several eV too narrow."], "caution": "Some of these results are doubtful; see the notes after them.", "structure": {"cell": {"a": 4.262, "c": 14.153}, "sites": [["Cs", "2a", 0, 0, 0], ["K", "2a", 0, 0, 0.288], ["Mn", "2a", 0, 0, 0.6528], ["F", "2a", 0, 0, 0.5027], ["F", "2a", 0, 0, 0.8], ["F", "4b", 0, 0.5, 0.1593]], "relaxed_in": "r²SCAN+U (U = 1.7 eV on Mn)", "starting_structure": "a calculated one from the Alexandria database"}, "values": {"magnetic_order": "antiferromagnetic", "kind_of_order_is_decided_in_this_method": true, "net_moment_μB_per_formula_unit": 0.0, "site_moments_μB": {"Mn": [4.22, -4.22], "F2": [0.03, -0.03]}, "list_of_orders": [{"order": "the ground state's order (spins opposed in all of the Mn–Mn pairs at 4.26 Å and half at 7.69 Å)", "energy_meV_per_magnetic_atom": -20}, {"order": "spins opposed in half of the Mn–Mn pairs at 4.26 Å and half at 7.69 Å", "energy_meV_per_magnetic_atom": -10.4}, {"order": "parallel spins", "energy_meV_per_magnetic_atom": 0}, {"order": "spins opposed in none of the Mn–Mn pairs at 4.26 Å and all at 7.69 Å", "energy_meV_per_magnetic_atom": 0.0}]}, "ground_state": {"method": "r²SCAN+U", "program": "dft", "energy_above_hull_meV_per_atom": 17}, "notes_on_the_results": {"notes": ["By their coarse meshes of k-points, the list's energies can be several meV off.", "Spins are opposed in all of the Mn–Mn pairs at 4.26 Å and in none at 6.03 Å. The spins form alternating (110) layers, 3.0 Å apart. The pairs that F bridges at over 140° are Mn–F–Mn at 4.26 Å (175°), all opposed.", "This is the lowest state found from four collinear starts. The list's distances and energies, per Mn, are from rougher runs with fewer k-points, on the structure relaxed from parallel spins. With the full k-points, and relaxed only where that promised a gain, this state lies 20 meV per Mn below parallel spins. Relaxing this order promised next to no gain, so its structure is the one to which the parallel start relaxed."]}}